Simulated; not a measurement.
{"material": "amorphous SiO₂/largely crystalline HfO₂ with an oxide layer of 50% Lu and 50% V", "family": "dipole layers between amorphous silica and largely crystalline hafnia", "design": {"dopant": "V", "codopant": "Lu", "share": 50}, "added_cations_1e14_per_cm2": {"Lu": 3.63, "V": 3.63}, "method": "Learned potentials made this structure. NEP89 quenched the two films, and PET-MAD relaxed them, and then, with every mass set to 25 u, melted the middle of the stack at 5000 K, held it at 3200 K for 4.5 ps, cooled it to 1400 K in 9 ps and then to 100 K, and relaxed it. r²SCAN at 500 eV (PAW, Γ point, dipole correction) then relaxed it for up to 12 steps, towards 0.12 eV/Å. Atoms tagged 0 stayed where the potentials put them, and those tagged 2 moved as one body. The undoped stacks' and crystalline oxides' values were calculated beforehand in the DFT code, with the same PAW files. A threshold shift is the vacuum step of a blank, which is the same stack with a layer of HfO₂, less this stack's.", "check_against_measurements": "This method missed its check: for six elements, differences between mean shifts were 0.32 V off, where 0.25 was allowed and predicting no change gives 0.44. That supports a large change's direction, and not its size. The other quantities are unchecked. No measured shift was compared for Lu. No measured shift was compared for V.", "limits": "There is no silicon channel, gate metal or fixed charge, and the layer was put at the interface by hand. The potentials have no explicit long-range electrostatics. PET-MAD's energies favour large dipoles more than r²SCAN's do, so it probably exaggerates differences between layers. The slab's free faces can set its gap. The melt's height is fixed by an assumed volume for each oxide, which the added thickness mostly repeats.", "note": "This is one small glass. Its step scatters from glass to glass by 0.6 to 1.2 V, depending on the layer, so only the mean of many is a prediction. A state's shares are as the DFT code divides it among the atoms, and another division would give other shares.", "zero_of_the_shifts": "The blank only adds HfO₂ to HfO₂, which should shift nothing, yet its vacuum step lies 0.26 ± 0.05 V from that of the stack with no layer, for an unknown cause. So the zero of these shifts is unsure by about that much, and those from the blank were mostly more negative than the measured ones. This layer's mean shift is negative from the blank and positive from the stack with no layer, so the calculation doesn't show which way it moves a threshold.", "threshold_shift_of_all_cells_V": {"mean": -0.132, "standard_error": 0.076, "cells": 128, "mean_from_the_stack_with_no_layer": 0.132}, "r2SCAN": {"vacuum_step_hafnia_less_silica_eV": -0.227, "slab_gap_eV": 0.816, "highest_filled_state_shares": {"Si": 0.0, "O": 0.96, "Hf": 0.04, "Lu": 0.0, "V": 0.0}, "lowest_empty_state_shares": {"Si": 0.01, "O": 0.27, "Hf": 0.0, "Lu": 0.01, "V": 0.71}, "threshold_shift_V": -1.146, "largest_force_left_eV_per_angstrom": 0.119, "dopants": {"Lu": {"effective_coordination_number": 5.37, "oxygen_bond_angstrom": 2.181, "share_of_its_oxygens_on_Si": 0.21, "share_of_its_oxygens_on_Hf": 0.74}, "V": {"effective_coordination_number": 4.04, "oxygen_bond_angstrom": 1.722, "share_of_its_oxygens_on_Si": 0.38, "share_of_its_oxygens_on_Hf": 0.44}}, "Si_O_Si_bridges": 42, "oxygens_on_one_Si": 13, "O_O_bonds": 0}, "structure_from_the_learned_potentials": {"cell_angstrom": [10.5, 10.5, 30.0], "elements": "Si Si Si O Si O Si O O O O Si Si Si Si O O Si O Si Si O O Si O Si O O Si O O Si O Si O Si Si O Si Si Si O O O O O O O O Si O O O O Si O O O O O O O O O O O O O O O O O O Hf Hf O O O O O O O O O Hf O O O O O O O O Hf O O O Hf O Hf O O Hf O Hf Hf Hf O O O Hf O O Hf Hf O O Hf O O Hf Hf O O O Hf Hf O O Hf Hf O Hf O O O O Hf Hf O O Hf O O O O O O O Lu V O Lu O O O Lu O O V V Lu O O O V O O", "tags": "101111000111011101011101101001101000010001110000010101001001000001010111211112112111222122212111221211221122222222112222112121111211212112121221111111111111111111111111", "positions_angstrom": [[3.039, 6.522, 11.608], [4.583, 10.281, 6.396], [5.786, 5.766, 11.268], [3.659, 0.092, 12.302], [0.431, 5.447, 12.935], [8.224, 3.877, 10.349], [7.96, 3.932, 8.781], [3.571, 0.845, 5.638], [2.392, 4.998, 7.9], [6.671, 1.106, 14.09], [5.918, 6.783, 10.009], [8.254, 4.367, 11.868], [2.43, 1.911, 6.154], [6.445, 2.412, 13.098], [4.87, 2.841, 10.757], [3.007, 0.791, 10.134], [4.439, 0.126, 7.998], [1.552, 4.605, 15.459], [9.932, 1.533, 7.654], [2.707, 1.327, 11.781], [2.111, 1.642, 14.964], [4.515, 6.112, 12.267], [4.771, 2.489, 9.176], [3.454, 9.21, 13.055], [5.409, 4.337, 10.703], [3.667, 1.329, 8.8], [3.14, 6.327, 10.013], [2.744, 3.464, 5.726], [8.448, 7.494, 6.952], [9.77, 4.855, 12.043], [5.415, 3.356, 13.84], [3.612, 7.319, 6.683], [1.883, 5.542, 12.228], [7.721, 10.218, 6.214], [0.664, 5.128, 6.034], [2.115, 6.365, 8.731], [6.062, 6.389, 8.421], [9.584, 6.705, 18.441], [2.249, 4.91, 6.275], [8.604, 1.15, 8.508], [9.87, 1.815, 6.05], [3.461, 2.78, 11.549], [0.414, 9.323, 9.775], [9.467, 7.702, 11.106], [9.361, 3.34, 5.713], [0.924, 1.578, 5.585], [7.606, 2.42, 8.323], [9.434, 7.773, 8.23], [8.337, 8.736, 5.912], [10.189, 7.814, 9.653], [4.711, 6.505, 7.561], [2.563, 5.861, 15.017], [7.852, 10.403, 7.827], [9.012, 0.931, 10.045], [9.651, 4.77, 6.456], [9.295, 4.494, 8.029], [0.713, 6.579, 9.499], [6.132, 10.405, 5.869], [3.072, 6.178, 5.626], [5.953, 1.955, 11.613], [4.128, 8.732, 6.096], [7.008, 7.414, 7.646], [8.808, 6.131, 6.122], [6.715, 4.896, 8.411], [2.352, 7.602, 7.692], [1.025, 1.283, 11.287], [8.712, 0.802, 5.471], [2.817, 8.05, 12.04], [2.51, 1.845, 7.782], [2.129, 1.695, 13.376], [7.188, 5.602, 12.073], [2.331, 3.214, 15.478], [8.677, 1.668, 24.456], [0.607, 8.702, 19.051], [3.376, 10.247, 20.357], [2.294, 9.362, 14.153], [4.471, 5.123, 16.808], [8.647, 3.419, 22.502], [6.058, 6.459, 14.858], [8.154, 0.55, 16.289], [0.992, 8.654, 24.529], [4.513, 8.611, 20.9], [9.861, 5.183, 20.774], [1.175, 5.208, 16.922], [4.801, 5.156, 22.986], [8.68, 8.66, 24.465], [8.644, 10.407, 22.51], [1.99, 8.716, 20.576], [5.921, 3.41, 22.689], [3.431, 1.661, 24.468], [8.65, 6.918, 22.5], [8.034, 8.119, 16.189], [0.677, 6.912, 22.7], [3.035, 6.366, 17.241], [4.637, 1.593, 20.814], [7.05, 7.395, 18.753], [3.432, 8.651, 24.456], [7.391, 6.909, 24.082], [2.31, 9.971, 18.456], [10.057, 5.164, 22.987], [1.778, 3.387, 18.838], [7.82, 8.24, 13.186], [7.385, 3.414, 24.082], [3.398, 6.89, 22.508], [8.529, 3.427, 20.4], [3.701, 9.926, 17.018], [10.057, 8.659, 22.999], [3.391, 10.413, 22.511], [3.392, 3.4, 22.502], [3.43, 5.147, 24.462], [10.057, 1.662, 22.994], [0.99, 1.662, 24.524], [0.987, 5.162, 24.52], [7.388, 10.411, 24.09], [3.174, 6.954, 20.474], [7.312, 4.968, 20.103], [0.669, 3.412, 22.703], [2.142, 10.408, 24.099], [6.241, 8.657, 24.514], [0.67, 10.409, 22.716], [3.201, 3.449, 20.384], [9.997, 10.217, 16.28], [6.236, 5.16, 24.511], [9.956, 1.873, 20.865], [8.677, 5.168, 24.453], [0.572, 5.056, 19.077], [6.456, 8.249, 14.715], [3.285, 0.866, 15.791], [4.625, 3.429, 18.92], [2.14, 6.904, 24.093], [0.511, 1.774, 19.249], [2.148, 1.475, 20.39], [4.8, 1.661, 22.992], [9.85, 8.485, 20.574], [6.238, 1.667, 24.515], [2.017, 5.151, 20.546], [7.407, 2.0, 19.648], [4.808, 8.655, 22.989], [5.637, 1.751, 19.039], [5.916, 10.411, 22.705], [4.234, 6.89, 18.754], [2.141, 3.408, 24.091], [5.923, 6.906, 22.691], [4.513, 5.206, 20.831], [0.057, 6.969, 13.411], [3.229, 8.1, 16.348], [5.932, 1.912, 16.882], [0.699, 1.09, 15.61], [1.678, 6.897, 18.803], [5.717, 5.346, 18.75], [9.435, 8.391, 12.882], [0.411, 4.59, 14.319], [4.648, 5.027, 14.694], [9.963, 9.103, 14.438], [5.725, 9.794, 16.067], [4.873, 8.735, 13.648], [1.304, 7.871, 15.024], [7.432, 5.464, 17.12], [9.779, 3.428, 18.772], [6.571, 0.812, 15.821], [10.399, 0.168, 10.761], [8.436, 6.872, 20.41], [0.486, 8.582, 16.853], [10.251, 0.107, 18.306], [9.746, 10.034, 12.171], [8.076, 6.926, 17.478], [4.76, 10.465, 18.68], [7.895, 3.158, 12.878]]}, "structure_after_r2SCAN": {"cell_angstrom": [10.5, 10.5, 30.0], "elements": "Si Si Si O Si O Si O O O O Si Si Si Si O O Si O Si Si O O Si O Si O O Si O O Si O Si O Si Si O Si Si Si O O O O O O O O Si O O O O Si O O O O O O O O O O O O O O O O O O Hf Hf O O O O O O O O O Hf O O O O O O O O Hf O O O Hf O Hf O O Hf O Hf Hf Hf O O O Hf O O Hf Hf O O Hf O O Hf Hf O O O Hf Hf O O Hf Hf O Hf O O O O Hf Hf O O Hf O O O O O O O Lu V O Lu O O O Lu O O V V Lu O O O V O O", "tags": "101111000111011101011101101001101000010001110000010101001001000001010111211112112111222122212111221211221122222222112222112121111211212112121221111111111111111111111111", "positions_angstrom": [[3.065, 6.513, 11.609], [4.583, 10.281, 6.396], [5.818, 5.758, 11.266], [3.728, 0.062, 12.248], [0.47, 5.455, 12.939], [8.264, 3.892, 10.338], [7.96, 3.932, 8.781], [3.571, 0.845, 5.638], [2.392, 4.998, 7.9], [6.798, 1.059, 14.032], [5.924, 6.779, 10.005], [8.294, 4.383, 11.859], [2.43, 1.911, 6.154], [6.535, 2.363, 13.056], [4.931, 2.825, 10.755], [3.004, 0.784, 10.123], [4.439, 0.126, 7.998], [1.639, 4.637, 15.433], [9.932, 1.533, 7.654], [2.762, 1.307, 11.77], [2.262, 1.679, 14.951], [4.532, 6.08, 12.243], [4.771, 2.489, 9.176], [3.561, 9.194, 13.037], [5.472, 4.318, 10.705], [3.667, 1.329, 8.8], [3.142, 6.344, 10.008], [2.744, 3.464, 5.726], [8.448, 7.494, 6.952], [9.809, 4.87, 12.044], [5.482, 3.279, 13.792], [3.612, 7.319, 6.683], [1.913, 5.525, 12.215], [7.721, 10.218, 6.214], [0.664, 5.128, 6.034], [2.115, 6.365, 8.731], [6.062, 6.389, 8.421], [9.71, 6.494, 18.36], [2.249, 4.91, 6.275], [8.604, 1.15, 8.508], [9.87, 1.815, 6.05], [3.527, 2.757, 11.553], [0.423, 9.352, 9.755], [9.504, 7.737, 11.114], [9.361, 3.34, 5.713], [0.924, 1.578, 5.585], [7.606, 2.42, 8.323], [9.434, 7.773, 8.23], [8.337, 8.736, 5.912], [10.2, 7.836, 9.652], [4.711, 6.505, 7.561], [2.623, 5.911, 14.994], [7.852, 10.403, 7.827], [9.026, 0.939, 10.044], [9.651, 4.77, 6.456], [9.295, 4.494, 8.029], [0.714, 6.588, 9.492], [6.132, 10.405, 5.869], [3.072, 6.178, 5.626], [6.032, 1.922, 11.564], [4.128, 8.732, 6.096], [7.008, 7.414, 7.646], [8.808, 6.131, 6.122], [6.715, 4.896, 8.411], [2.352, 7.602, 7.692], [1.061, 1.329, 11.278], [8.712, 0.802, 5.471], [2.832, 8.03, 12.079], [2.51, 1.845, 7.782], [2.203, 1.637, 13.364], [7.232, 5.618, 12.053], [2.514, 3.294, 15.322], [8.927, 1.583, 24.442], [0.791, 8.675, 19.028], [3.606, 10.206, 20.367], [2.47, 9.397, 14.203], [4.543, 5.058, 16.815], [8.897, 3.334, 22.487], [6.038, 6.363, 14.78], [8.259, 0.36, 16.208], [1.242, 8.569, 24.515], [4.714, 8.546, 20.881], [10.073, 5.088, 20.761], [1.313, 5.14, 16.926], [5.052, 5.071, 22.972], [8.931, 8.575, 24.451], [8.894, 10.322, 22.495], [2.207, 8.688, 20.505], [6.171, 3.325, 22.675], [3.681, 1.576, 24.454], [8.9, 6.833, 22.486], [8.072, 7.886, 16.126], [0.927, 6.828, 22.686], [3.165, 6.357, 17.256], [4.914, 1.484, 20.804], [7.203, 7.262, 18.734], [3.683, 8.566, 24.442], [7.641, 6.824, 24.068], [2.397, 10.121, 18.441], [10.307, 5.079, 22.973], [2.027, 3.321, 18.829], [7.905, 8.257, 13.199], [7.636, 3.329, 24.068], [3.648, 6.805, 22.494], [8.76, 3.308, 20.382], [3.796, 9.965, 17.004], [10.307, 8.574, 22.985], [3.642, 10.328, 22.497], [3.642, 3.316, 22.488], [3.681, 5.062, 24.448], [10.308, 1.577, 22.98], [1.24, 1.577, 24.51], [1.238, 5.077, 24.506], [7.639, 10.326, 24.076], [3.361, 6.901, 20.476], [7.523, 4.833, 20.069], [0.919, 3.327, 22.689], [2.392, 10.323, 24.085], [6.492, 8.572, 24.499], [0.92, 10.324, 22.702], [3.434, 3.395, 20.379], [10.175, 10.29, 16.335], [6.486, 5.076, 24.497], [10.219, 1.78, 20.848], [8.928, 5.083, 24.438], [0.765, 4.964, 19.075], [6.516, 8.137, 14.705], [3.452, 0.954, 15.788], [4.864, 3.312, 18.912], [2.391, 6.819, 24.078], [0.799, 1.69, 19.254], [2.411, 1.458, 20.456], [5.05, 1.576, 22.978], [10.047, 8.368, 20.493], [6.488, 1.582, 24.501], [2.236, 5.095, 20.525], [7.656, 1.885, 19.598], [5.059, 8.57, 22.975], [5.874, 1.644, 19.035], [6.166, 10.326, 22.691], [4.385, 6.821, 18.745], [2.391, 3.323, 24.076], [6.173, 6.821, 22.677], [4.738, 5.143, 20.8], [0.127, 6.986, 13.405], [3.326, 8.12, 16.4], [6.115, 1.822, 16.842], [0.862, 1.182, 15.659], [1.814, 6.854, 18.793], [5.874, 5.25, 18.754], [9.518, 8.417, 12.912], [0.46, 4.613, 14.333], [4.649, 4.886, 14.713], [10.069, 9.142, 14.412], [5.79, 9.725, 16.002], [4.993, 8.689, 13.553], [1.433, 7.892, 15.006], [7.502, 5.286, 17.096], [10.025, 3.313, 18.766], [6.682, 0.718, 15.757], [10.442, 0.211, 10.742], [8.619, 6.738, 20.383], [0.583, 8.585, 16.818], [10.358, 0.082, 18.313], [9.839, 10.053, 12.152], [8.19, 6.741, 17.441], [4.916, 10.399, 18.633], [7.957, 3.155, 12.849]]}, "run_times": ["melt and quench of 2 cells with the learned potential PET-MAD, 64 runs (168 atoms): 2,407 to 5,410 s each on 4 vCPUs (AMD EPYC, Intel Xeon).", "r²SCAN relaxation, 128 runs (168 atoms): 108 to 1,601 s each on 16 vCPUs (AMD EPYC, Intel Xeon).", "HSE06 single point, 4 runs (168 atoms): 664 to 1,218 s each on 16 vCPUs (AMD EPYC, Intel Xeon)."]}